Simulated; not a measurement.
{"formula": "Sr2Zr7O16", "space_group": "R-3", "property": "point defect", "of": {"defect": "N on O's site", "site": ["O", "6c", 0, 0, 0.4283]}, "method": {"name": "HSE06 supercell at one k-point, with the atoms held where r²SCAN left them after a search in PBEsol, and corrected for its size", "program": "VASP 6.6.1, with our DFT code for the band gap and the permittivities, and pydefect 0.10.1 for the correction"}, "notes": ["The remaining notes are on the crystal's structure and ground state.", "The gap in r²SCAN is typically 20 to 30% too narrow, by our tests."], "caution": "Some of these results are doubtful; see the notes after them.", "structure": {"cell": {"a": 6.417, "c": 26.833}, "sites": [["Sr", "6c", 0, 0, 0.3335], ["Zr", "3a", 0, 0, 0], ["Zr", "18f", 0.0015, 0.3715, 0.885], ["O", "6c", 0, 0, 0.2367], ["O", "6c", 0, 0, 0.4283], ["O", "18f", 0.0057, 0.2802, 0.9577], ["O", "18f", 0.0135, 0.2898, 0.1367]], "relaxed_in": "r²SCAN", "starting_structure": "a calculated one from the Materials Project"}, "values": {"host_band_gap_eV": 5.67, "stable_charges": [3, 2, 1, -1], "further_charges_may_be_stable": true, "transition_levels": [{"charges": "+3/+2", "above_valence_band_eV": 1.63, "below_conduction_band_eV": 4.04}, {"charges": "+2/+1", "above_valence_band_eV": 1.7, "below_conduction_band_eV": 3.97}, {"charges": "+1/-1", "above_valence_band_eV": 2.18, "below_conduction_band_eV": 3.49}]}, "ground_state": {"method": "r²SCAN", "program": "our DFT code", "energy_above_hull_meV_per_atom": 0, "magnetic_order": "none"}, "notes_on_the_results": {"notes": ["Charges from +3 to −1 were calculated, in a supercell of 75 atoms whose images lie 9.7 Å apart. There, at one mean-value k-point, away from Γ, VASP relaxed 18 defect structures with PBEsol, and then, with r²SCAN, the best at each charge that the defect held. A relaxation stops, often at its first step in the second functional, once it is predicted to gain under 4 meV more in the first or 8 meV in the second, and that gain is counted. One that runs out of steps may have up to 50 meV left. The size correction (after Kumagai and Oba) uses a static permittivity of 20 to 22 by axis. Of three sites it is on the one that is lowest at a charge of −1, by 0.06 and 0.42 eV in PBEsol. Its other charges were started only there, and on another site its levels may differ. Of the four sites that O has, only three were calculated.", "VASP then ran HSE06 on five of the defect's structures and on the perfect cell, with the atoms held. Those are the states that were stable in r²SCAN or might become so, and the hybrid hasn't tested any other charge. The valence-band top is the perfect cell's highest level, moved by r²SCAN's step from its k-point to the true top, and the gap of 5.7 eV is HSE06's by our DFT code.", "As the Fermi level rises through the gap, the defect's charge goes from +3 to +2, then +1, then −1. (+3/+2) lies 1.63 eV above the valence-band top and 4.04 eV below the conduction-band bottom. (+2/+1) lies 1.70 eV above the valence-band top and 3.97 eV below the conduction-band bottom. (+1/−1) lies 2.18 eV above the valence-band top and 3.49 eV below the conduction-band bottom. It takes more than one electron at once (negative U), and there the charge 0 lies 0.67 eV higher.", "Counting from the valence-band top, the study from r²SCAN's energies, in the same gap, has (+3/+2) at 1.48 eV; (+2/+1) at 1.68 eV; (+1/−1) at 2.06 eV.", "At a charge of −1, it has 3 Zr at 2.05 Å, 1 Sr at 2.52 Å and 3 O at 2.60 Å, where O had 3 Zr at 2.11 Å, 3 O at 2.52 Å and 1 Sr at 2.54 Å. At a charge of +1, it has 1 O at 1.48 Å and 2 Zr at 2.09 Å, where O had 3 Zr at 2.11 Å, 3 O at 2.52 Å and 1 Sr at 2.54 Å (of which 1 Sr is now 3.88 Å away, 1 Zr is now 3.48 Å away and 2 O are now 2.80 to 2.97 Å away), and lies 1.6 Å off the site. At a charge of +2, with one unpaired electron and 84% of the atoms' spin on one N and one O, it has 1 O at 1.36 Å and 2 Zr at 2.14 Å, where O had 3 Zr at 2.11 Å, 3 O at 2.52 Å and 1 Sr at 2.54 Å (of which 1 Sr is now 3.62 Å away, 1 Zr is now 3.50 Å away and 2 O are now 2.82 to 3.01 Å away), and lies 1.5 Å off the site. At a charge of +3, it has 2 O at 1.42 to 1.54 Å, 1 Zr at 2.11 Å and 1 Sr at 2.73 Å, where O had 3 Zr at 2.11 Å, 3 O at 2.52 Å and 1 Sr at 2.54 Å (of which 2 Zr are now 2.35 to 3.56 Å away and 2 O are now 3.07 to 3.11 Å away), and lies 1.3 Å off the site.", "At a charge of +3, HSE06 leaves a force of 0.8 eV/Å, net of any in the perfect cell, on an atom, so that state might gain up to some tenths of an eV by relaxing.", "No charge more positive than +3 was calculated, though it may reach one, so a level may be missing. Only the nearest neighbours are listed, so longer bonds may be left out.", "The charge +2 is stable by only 0.04 eV, which is within this method's error, so it may not be stable at all. HSE06 often makes so wide a gap too narrow, by a few tenths of an eV or, in the widest, by over 2 eV, so levels may lie further from one edge or both than is given, and one just inside the true gap may be missed."], "on_the_method": {"known_error": "Only two deep acceptors' levels were checked, which were 0.06 and 0.13 eV deeper than measured."}}, "run_times": {"this_property": ["Our DFT code, r²SCAN single point (25 atoms, 32 k-points): 5 s on 4 vCPUs (AMD EPYC 9R45).", "Our DFT code, HSE06 single point with band energies (25 atoms, 25 k-points, bands at 3 k-points): 96 s on 16 vCPUs (AMD EPYC).", "Our DFT code, r²SCAN single point with band energies (25 atoms, 81 k-points, bands at 4 k-points): 15 s on 4 vCPUs (Intel Xeon 6975P-C).", "Our DFT code, r²SCAN DFPT Γ-point phonons, permittivity and Born charges with their ground state (25 atoms, 32 k-points, further k-points of its own for the field's response): 51 s on 16 vCPUs (AMD EPYC).", "pydefect, finite-size charge corrections, 23 runs: 2 to 4 s each on 4 vCPUs, summing to 54 s.", "Its runs, timed or not, include those on the perfect crystal, and the semilocal search for the defect's structures."]}}